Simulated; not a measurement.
{"formula": "V6Mo", "space_group": "C2/m", "property": "relaxed structure and formation energy", "method": {"name": "r²SCAN", "program": "dft", "known_error": "On magnetic metals in our tests, it missed measured formation enthalpies by 0.08 eV per atom and volumes by 2% on average. Its competing phases and elements may have used any of our builds. Put on one zero, their energies agreed within 0.13 meV per atom in nine of ten, but about one magnetic run in fifty ended in another state."}, "notes": ["A learned potential took the relaxation's first steps, and DFT finished it. No distortion of lower symmetry was looked for, except any that an order of spins or orbitals brings, so the crystal may be unstable against one.", "The hull is built from a list of measured and predicted phases of these elements, in the same method. Most of those were relaxed by a learned potential and then loosely by DFT, which in a few left the potential's cell as it was.", "In our tests the cohesive energies of 22 transition metals missed by 0.4 eV per atom on average, and a compound carries its elements' errors in proportion.", "The states at the Fermi level are averaged over about 0.1 eV.", "A label such as V1 counts that element's sites, in the structure's order.", "The formation energy is relative to bcc V and bcc Mo.", "r²SCAN can give a metal moments that are too large, or that the real one lacks, and can choose the wrong order."], "caution": "Some of these results are doubtful; see the notes after them.", "structure": {"cell": {"a": 9.125, "b": 4.202, "c": 5.02, "beta": 96.53}, "sites": [["V", "4i", 0.1441, 0, 0.58], ["V", "4i", 0.2799, 0, 0.1455], ["V", "4i", 0.4297, 0, 0.7122], ["Mo", "2a", 0, 0, 0]], "relaxed_in": "r²SCAN", "before_relaxation": {"source": "a guess, made by putting other elements into another crystal's structure, and relaxing or resizing it with learned potentials", "space_group": "C2/m", "cell": {"a": 9.037, "b": 4.246, "c": 4.979, "beta": 95.78}, "sites": [["V", "4i", 0.1446, 0, 0.5773], ["V", "4i", 0.2822, 0, 0.1464], ["V", "4i", 0.4277, 0, 0.7108], ["Mo", "2a", 0, 0, 0]]}}, "values": {"formation_energy_eV_per_atom": -0.051, "energy_above_hull_meV_per_atom": 7, "cohesive_energy_eV_per_atom": 4.86, "band_gap_eV": 0.0, "states_at_fermi_level_per_eV_per_atom": 1.23, "unenhanced_sommerfeld_coefficient_mJ_per_K2_per_mol_of_atoms": 2.9, "density_g_per_cm3": 6.97, "volume_Å3_per_atom": 13.66, "magnetic_order": "antiferromagnetic", "kind_of_order_is_decided_in_this_method": false, "net_moment_μB_per_formula_unit": 0.0, "dimensions_of_bonding": 3, "is_polar": false, "nearest_neighbours_Å": {"V–V": 2.56, "V–Mo": 2.58}, "neighbours": {"V1": "12 V at 2.56 to 3.02 Å and 2 Mo at 2.61 and 3.06 Å", "V2": "11 V at 2.56 to 3.01 Å and 3 Mo (1 at 2.58 and 2 at 3.05 Å)", "V3": "2 Mo at 2.59 Å and 12 V at 2.61 to 3.03 Å", "Mo": "14 V (8 at 2.58 to 2.61 and 6 at 3.05 to 3.06 Å)"}, "lowest_mixture_of_other_formulas": [{"formula": "V14Mo", "space_group": "P-1", "share_of_atoms": 0.771, "formation_energy_eV_per_atom": -0.04, "structure_is_from": "our own calculations"}, {"formula": "V3Mo2", "space_group": "R-3m", "share_of_atoms": 0.229, "formation_energy_eV_per_atom": -0.121, "structure_is_by_analogy": true}], "energy_above_that_mixture_meV_per_atom": 7}, "notes_on_the_results": {"notes": ["Another structure of this formula, one from Alexandria in space group R-3, lies 9 meV per atom above the crystal.", "The relaxed crystal is itself among the listed phases, one built by analogy with a form of V₃W₃Mo.", "The magnetic order is undecided, since the lowest states are too close to rank with confidence."]}, "run_times": {"relaxation_and_ground_state": ["The learned potential PET-OMat, first guess at the structure, which DFT may not use (7 atoms): 13 s on 4 vCPUs (AMD EPYC).", "r²SCAN single point, 17 runs (7 atoms): from 10 s (360 k-points, light settings) to 67 s (360 k-points, spin-polarised, light settings) on 4 vCPUs (AMD EPYC), summing to 8.6 min.", "r²SCAN single point, 8 runs: from 7 s (7 atoms, 960 k-points) to 54 s (14 atoms, 480 k-points, spin-polarised) on 16 vCPUs, summing to 3.7 min.", "r²SCAN relaxation, 8 runs: from 13 s (7 atoms, 400 k-points, 7 steps) to 2.6 min (14 atoms, 480 k-points, spin-polarised, 9 steps) on 16 vCPUs (AMD EPYC), summing to 5.2 min.", "r²SCAN single point with band energies (14 atoms, 480 k-points, bands at 320 k-points, spin-polarised): 1.9 min on 16 vCPUs (Intel Xeon).", "Together these used 3.5 vCPU-hours."]}}